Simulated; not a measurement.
{"formula": "YPdAs", "space_group": "P6_3mc", "property": "band gap", "method": {"name": "HSE06, without phonons or spin–orbit coupling", "program": "dft", "known_error": "In our tests HSE06 closed several narrow gaps, of up to 0.3 eV, and an optical one of 0.75 eV. A zero can also be false where the real crystal has a lower symmetry."}, "caution": "The crystal's structure or ground state is in some doubt; see the notes after the results.", "structure": {"cell": {"a": 4.308, "c": 7.436}, "sites": [["Y", "2a", 0, 0, 0], ["Pd", "2b", "1/3", "2/3", 0.2267], ["As", "2b", "1/3", "2/3", 0.7737]], "relaxed_in": "r²SCAN", "starting_structure": "a calculated one from the Open Quantum Materials Database"}, "values": {"band_gap_eV": 0.0}, "ground_state": {"method": "r²SCAN", "program": "dft", "energy_above_hull_meV_per_atom": 17, "band_gap_eV": 0.0, "magnetic_order": "none"}, "notes_on_the_results": {"notes": ["The valence and conduction bands overlap, by at least 0.37 eV.", "The remaining notes are on the crystal's structure and ground state.", "Another structure of this formula, one built by analogy with a form of TbPdAs, in space group Pnma, lies 17 meV per atom below the crystal."]}, "run_times": {"this_property": ["HSE06 single point with band energies (6 atoms, 196 k-points, bands at 9 k-points): 42 s on 16 vCPUs (AMD EPYC)."]}}